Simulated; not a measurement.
{"what": "The passage of one Br atom through graphene with a six-atom hole (one ring) whose 6 rim atoms each carry one H.", "series": ["Non-metal atoms through graphene with a six-atom hole (one ring) whose 6 rim atoms each carry one H (the atom changes)", "Br atoms through openings in graphene (the opening changes)", "Br atoms through sheets with a six-atom hole (one ring) whose 6 rim atoms each carry one H (the sheet changes)"], "method": "Plane-wave PAW DFT in VASP 6.6.1, with Gaussian smearing of 0.05 eV, and a correction of the energy for the cell's dipole. Structures, and every value that names no other method, are from r²SCAN+rVV10 on a shifted 2×2 k-mesh, at its own lattice constant. Structures, paths and vibrations are on quicker settings (450 eV, coarser grids and softer datasets), and the values under energies are single points at 500 eV. At each minimum and top the next lower total moment was tried too. So was the next higher, if the free guest and the empty sheet have that much, if moments were opposed, or if the gap for turning a spin was under 1.2 eV. Where a low-lying state had two or more unpaired electrons on separate atoms, one start with those opposed was tried as well. The values of HSE06+D3(BJ), rev-vdW-DF2, RPBE+D3(0) are single points at those structures, from r²SCAN+rVV10's lowest spin state and any of another total within 0.4 eV, and not their own minima or saddles. D3 is added by the library dftd3, with no three-body term. Each value under energies includes the change that r²SCAN+rVV10 gave on a shifted 4×4 k-mesh. The periodic cell is neutral, with one guest, and the sheet free-standing, with no substrate or field. Spin is collinear, with no spin–orbit coupling. Energies are static, with no zero-point or thermal terms, except where they say so.", "search": "The learned potential PET-MAD-S 1.6 proposed the structures: it dropped the atom on up to ten spots of each face (or of one, where they're alike) and put it at 16 random places in the sheet, all within 3.4 Å of the defect's middle, and relaxed 8 ways through, of which 1 had its minima relaxed in DFT. The minima and tops given here were then relaxed in r²SCAN+rVV10, with every atom free and the cell fixed, by our own optimiser. A hop's images were roughly relaxed across it, each with a spring to its proposed place, and its saddle was then converged with no spring. A saddle's order was tested only in the guest's own vibrations. The atom was also dropped into the widest channel in r²SCAN+rVV10 itself, and straight over the potential's best landing if that lay within the sheet and no other drop had reached it. The potential disfavours an unbonded atom, so DFT also tried it in the widest straight channel, which promised no lower way. The path is the lowest over all those hops, which may be joined through copies by symmetry. Hops that looked far lower than the highest weren't climbed. No path was tried on which the atom stays behind in place of one of the sheet's, or carries one away, so a lower route may exist.", "lab_check": "This kind missed its only measured barrier: r²SCAN+rVV10 gives 4.2 eV for H through flat graphene, four times the 1.0 eV that one lab infers for it (Sun et al., arXiv:1912.09220), perhaps of another process. H's binding to graphene is within 3% of a value inferred from its lifetime on graphite, and Si's bond in graphene's vacancy within 4% of its imaged length. Six of seven observed sites or moments are right. The exception is H on h-BN, which is seen on B in a thin film, and here rests unbonded. Nothing is checked for the chalcogenides, or for a barrier at a defect.", "known_errors": "The search can miss a lower path or minimum. Two random cases that were searched again, harder and from another seed, gave the same within 1 meV, which is too few to say how often. The cell's size is still untested for atoms. The other functionals are at the main one's lattice constant, so part of their spread is strain. In graphene and h-BN, RPBE gains about 0.8 eV for each Å by which the sheet's bonds lengthen in all, which can be most of a low barrier, and rev-vdW-DF2 a third of that. ", "definitions": "A minimum counts if the guest has pulled none of the sheet's atoms from its place and lies within 4.2 Å of the defect's axis, or else only where no other was found. A landing is the lowest such one that an atom dropped from that side relaxed into, which can lie within the sheet, or any lower one on the paths at over 0.5 Å from the middle on that side, if the way from there has the same top. A barrier is the path's top over that landing, so it leaves out the energy to get away again afterwards. The binding energy is the free atom's and the empty sheet's, less that of the deepest minimum that counts, which needn't lie on the path. A height is over the sheet's middle plane, as that lies about the atom. ", "empty_sheet": {"cell": "C66H6", "lattice_constant_A": 2.456, "faces_are_alike": true, "widest_straight_channel_radius_to_the_nuclei_A": 1.81, "buckling_A": 0.01, "cell_moment_muB": 0, "about": "It was relaxed from the lowest form that an earlier search, in our DFT code, had found from starts near the plain cut. One whose atoms have hopped to other sites could be lower.", "largest_move_as_the_opening_relaxed_A": 0.12}, "free_atom_moment_muB": {"r²SCAN+rVV10": 1.0, "HSE06+D3(BJ)": 1.0, "rev-vdW-DF2": 1.0, "RPBE+D3(0)": 1.0}, "outcome": "In r²SCAN+rVV10 the top lies 1.1 eV over the free atom, so a landed atom leaves the sheet more easily than it passes, unless leaving has as high a barrier, which wasn't calculated.", "energies": {"barrier_from_above_eV": {"r²SCAN+rVV10": 2.47, "HSE06+D3(BJ)": 2.5, "rev-vdW-DF2": 2.26, "RPBE+D3(0)": 2.25}, "binding_energy_eV": {"r²SCAN+rVV10": 1.35, "HSE06+D3(BJ)": 1.12, "rev-vdW-DF2": 1.39, "RPBE+D3(0)": 1.37}, "top_over_the_free_atom_eV": {"r²SCAN+rVV10": 1.12, "HSE06+D3(BJ)": 1.38, "rev-vdW-DF2": 0.87, "RPBE+D3(0)": 0.88}, "deepest_minimum_over_half_a_molecule_of_Br₂_eV": {"r²SCAN+rVV10": -0.2, "HSE06+D3(BJ)": 0.03, "rev-vdW-DF2": -0.15, "RPBE+D3(0)": -0.25}, "top_over_half_a_molecule_of_Br₂_eV": {"r²SCAN+rVV10": 2.27, "HSE06+D3(BJ)": 2.53, "rev-vdW-DF2": 2.1, "RPBE+D3(0)": 2.0}, "deepest_minimum_over_an_adatom_on_the_perfect_sheet_eV": {"r²SCAN+rVV10": -0.61, "HSE06+D3(BJ)": -0.54, "rev-vdW-DF2": -0.53, "RPBE+D3(0)": -0.57}, "top_over_an_adatom_on_the_perfect_sheet_eV": {"r²SCAN+rVV10": 1.86, "HSE06+D3(BJ)": 1.96, "rev-vdW-DF2": 1.73, "RPBE+D3(0)": 1.68}}, "agreement": {"barrier_from_above": "The 4 functionals span 0.25 eV (10% of r²SCAN+rVV10's value), and agree on the sign.", "binding_energy": "The 4 functionals span 0.27 eV (20% of r²SCAN+rVV10's value), and agree on the sign.", "top_over_the_free_atom": "The 4 functionals span 0.51 eV (46% of r²SCAN+rVV10's value), and agree on the sign."}, "the_guest's_vibrations_per_cm": {"about": "Harmonic, and negative where imaginary. The sheet is held still, so the top's lowest, which is taken as the one along the path, can be real. Those under about 100, or 200 for H, are within the noise.", "at_the_landing_from_above": [60, 66, 78], "at_the_top": [-95, 171, 179]}, "what_zero_point_energy_would_add_to_the_barrier_eV": 0.01, "rates": {"about": "Passages a second of an atom at the upper landing, by harmonic transition-state theory with no tunnelling: the prefactor times exp(−barrier/kT). The prefactor has only the guest's own vibrations and zero-point energy, with the sheet held still and soft or imaginary modes taken as at least 50 cm⁻¹, so it's rough, by a factor of ten or more. It leaves out getting away on the far side, and the atom's leaving, pairing or etching the sheet by easier ways.", "at_25_C": {"log10_of_the_prefactor_per_s": 11.5, "log10_of_the_rate_per_s": {"r²SCAN+rVV10": -30.3, "HSE06+D3(BJ)": -30.8, "rev-vdW-DF2": -26.7, "RPBE+D3(0)": -26.6}, "spread_in_decades": 4.2}, "at_400_C": {"log10_of_the_prefactor_per_s": 11.5, "log10_of_the_rate_per_s": {"r²SCAN+rVV10": -7.0, "HSE06+D3(BJ)": -7.2, "rev-vdW-DF2": -5.4, "RPBE+D3(0)": -5.4}, "spread_in_decades": 1.9}}, "landing_from_above": {"height_A": 2.03, "nearest_neighbours_A": {"H": [2.69, 2.69, 2.69, 2.69, 2.69, 2.7]}, "moment_in_the_guest's_paw_sphere_muB": 0.0, "guest_bader_charge_e": -0.64, "largest_move_of_a_sheet_atom_A": 0.04, "cell_moment_muB": 0}, "top_of_the_path": {"height_A": 0.0, "nearest_neighbours_A": {"H": [2.13, 2.13, 2.14, 2.14, 2.3, 2.31]}, "moment_in_the_guest's_paw_sphere_muB": 0.2, "guest_bader_charge_e": -0.45, "largest_move_of_a_sheet_atom_A": 1.24, "cell_moment_muB": {"r²SCAN+rVV10": 0.96, "HSE06+D3(BJ)": 1.0, "rev-vdW-DF2": 0.74, "RPBE+D3(0)": 0.8}, "about_the_moments": "On the finer k-mesh r²SCAN+rVV10 gives the cell 0.57 μB, so these moments come partly from the coarser one.", "energy_of_deforming_the_sheet_alone_eV": 1.05}, "held_in_the_widest_channel": {"about": "In r²SCAN+rVV10 on the quicker settings, with the atom held at the height at which that is narrowest, and all else roughly relaxed on a spring. It needn't be a minimum or a saddle.", "over_the_free_atom_eV": 2.17}, "path": {"about": "From above to below, in r²SCAN+rVV10 on the quicker settings and the coarser mesh. Energies count from the landing from above, and the images' include the smearing's entropy. Images are only roughly relaxed, on springs, and can lie a few per cent over a saddle. Of two humps in a hop that mirror each other only one was climbed.", "steps": [{"minimum_eV": 0.0, "height_A": 2.03, "nearest_neighbours_A": {"H": [2.69, 2.69, 2.69, 2.69, 2.69, 2.7]}}, {"hop": "climbed", "top_eV": 2.38, "images_height_A": [2.03, 1.95, 1.54, 1.06, 0.55, 0.0, -0.52, -1.06, -1.58, -1.96, -2.03], "images_eV": [0.0, 0.02, 0.31, 0.97, 1.9, 2.39, 1.99, 1.05, 0.3, 0.02, 0.0], "images_cell_moment_muB": [0.0, 0.0, 0.0, 0.0, 0.0, 1.0, 0.0, 0.0, 0.0, 0.0, 0.0]}, {"minimum_eV": 0.0, "height_A": -2.03, "nearest_neighbours_A": {"H": [2.69, 2.69, 2.69, 2.69, 2.69, 2.7]}}], "crosses_this_far_from_the_axis_A": 0.0}, "structures": {"about": "Cartesian positions in Å, from r²SCAN+rVV10, of the guest and then of 24 of the sheet's atoms about its way.", "cell": [[14.737, 0.0, 0.0], [-7.368, 12.762, 0.0], [0.0, 0.0, 14.0]], "empty": ["C -1.22 3.56 0.00", "C 0.00 2.89 0.00", "C 2.47 -2.83 0.00", "C 2.50 -1.45 0.00", "C 2.50 1.45 0.00", "C 3.69 0.72 0.00", "C 1.22 3.56 0.00", "C 2.47 2.83 0.00", "C 3.69 -0.72 0.00", "C -3.69 0.72 0.00", "C -2.47 -2.83 0.00", "C -1.22 -3.56 0.00", "C -3.69 -0.72 0.00", "C -2.50 -1.45 0.00", "C -2.50 1.45 0.00", "C -2.47 2.83 0.00", "C 0.00 -2.89 0.00", "C 1.22 -3.56 0.00", "H -1.57 -0.91 0.00", "H -1.57 0.91 0.00", "H 0.00 1.81 0.00", "H 1.57 0.91 0.00", "H 1.57 -0.91 0.00", "H 0.00 -1.81 0.00"], "landing_from_above": ["Br 0.01 0.01 2.03", "C -1.22 3.55 -0.01", "C 0.00 2.88 -0.01", "C 2.47 -2.83 -0.01", "C 2.50 -1.44 -0.01", "C 2.50 1.44 -0.01", "C 3.69 0.72 -0.01", "C 1.22 3.55 -0.01", "C 2.47 2.83 -0.01", "C 3.68 -0.72 -0.01", "C -3.68 0.72 0.00", "C -2.47 -2.83 0.00", "C -1.22 -3.55 0.00", "C -3.69 -0.72 0.00", "C -2.50 -1.44 0.00", "C -2.50 1.44 -0.01", "C -2.47 2.83 -0.01", "C 0.00 -2.88 0.00", "C 1.22 -3.55 0.00", "H -1.56 -0.90 0.05", "H -1.56 0.90 0.04", "H 0.00 1.81 0.03", "H 1.56 0.90 0.02", "H 1.56 -0.90 0.03", "H 0.00 -1.81 0.04"], "top_of_the_path": ["Br 0.00 0.00 0.00", "C -1.23 3.56 -0.13", "C -0.03 2.95 -0.55", "C 2.47 -2.84 -0.12", "C 2.54 -1.50 -0.53", "C 2.57 1.48 -0.90", "C 3.72 0.72 -0.64", "C 1.22 3.58 -0.52", "C 2.48 2.86 -0.64", "C 3.71 -0.74 -0.51", "C -3.71 0.74 0.51", "C -2.49 -2.86 0.64", "C -1.22 -3.58 0.52", "C -3.72 -0.72 0.64", "C -2.57 -1.48 0.90", "C -2.54 1.50 0.54", "C -2.47 2.84 0.12", "C 0.03 -2.95 0.54", "C 1.23 -3.56 0.13", "H -1.69 -0.97 1.24", "H -1.63 1.05 0.90", "H -0.10 1.94 -0.91", "H 1.68 0.97 -1.23", "H 1.63 -1.05 -0.88", "H 0.10 -1.93 0.90"]}, "run_times": ["r²SCAN+rVV10 relaxations of the perfect sheet's unit in VASP, at eight lattice constants (2 atoms): 292 s on 8 vCPUs (AMD EPYC).", "r²SCAN+rVV10 relaxation in VASP, with any trials of other spin states, 5 runs (72 to 73 atoms): 612 to 3,232 s each on 16 vCPUs (AMD EPYC, Intel Xeon).", "a search for resting places and paths, by the learned potential PET-MAD-S 1.6 (73 atoms): 1,115 s on 8 vCPUs (AMD EPYC).", "r²SCAN+rVV10 relaxation of one image across its path, in VASP, 10 runs (73 atoms): 570 to 11,606 s each on 16 vCPUs (AMD EPYC, Intel Xeon).", "r²SCAN+rVV10 search for a saddle in VASP, with the guest's vibrations and any trials of other spin states there (73 atoms): 3,617 s on 16 vCPUs (AMD EPYC).", "single points in VASP, with any trials of other spin states, by r²SCAN+rVV10, rev-vdW-DF2, RPBE+D3(0), 3 runs (72 to 73 atoms): 2,180 to 7,570 s each on 16 vCPUs (AMD EPYC).", "single points in VASP, with any trials of other spin states, by r²SCAN+rVV10, HSE06+D3(BJ), 3 runs (72 to 73 atoms): 1,112 to 4,068 s each on 32 vCPUs (AMD EPYC).", "single points in VASP, with any trials of other spin states, by r²SCAN+rVV10 (72 atoms): 524 s on 16 vCPUs (Intel Xeon).", "the guest's vibrations by finite differences, in r²SCAN+rVV10, in VASP (73 atoms): 615 s on 16 vCPUs (AMD EPYC).", "single points in VASP, with any trials of other spin states, by r²SCAN+rVV10, rev-vdW-DF2, RPBE+D3(0), 2 runs (1 to 2 atoms): 169 to 364 s each on 8 vCPUs (AMD EPYC).", "single points in VASP, with any trials of other spin states, by r²SCAN+rVV10, HSE06+D3(BJ), 2 runs (1 to 2 atoms): 125 to 276 s each on 8 vCPUs (AMD EPYC).", "single points in VASP, with any trials of other spin states, by r²SCAN+rVV10 (1 atoms): 458 s on 8 vCPUs (AMD EPYC).", "r²SCAN+rVV10 relaxation in VASP, with any trials of other spin states (2 atoms): 178 s on 8 vCPUs (AMD EPYC)."]}